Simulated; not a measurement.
{"formula": "Ca2Zn2In", "space_group": "Immm", "property": "plasma frequency and Fermi velocity", "method": {"name": "r²SCAN", "program": "The DFT code and BoltzTraP2 26.3.1", "known_error": "In our tests on 28 metals, its plasma frequencies missed the measured ones by 13% in the median and were mostly too high, most of all in the magnets Fe and FeSn, at 1.7 and 2.6 times the measured."}, "notes": ["BoltzTraP2 interpolated the bands from 298 irreducible k-points. The sums over the Fermi surface are at 300 K, without spin–orbit coupling. The plasma frequency is Drude's, unscreened. All electrons are taken to have one mean free path λ, which isn't calculated. Correlations that make electrons heavier are left out."], "structure": {"cell": {"a": 4.549, "b": 5.661, "c": 9.385}, "sites": [["Ca", "4i", 0, 0, 0.2985], ["Zn", "4g", 0, 0.2791, 0], ["In", "2b", 0, 0.5, 0.5]], "relaxed_in": "r²SCAN", "starting_structure": "a calculated one from the Alexandria database"}, "values": {"plasma_frequency_eV": 4.54, "rms_fermi_velocity_1e5_m_per_s": 6.56, "resistivity_times_mean_free_path_1e-16_ohm_m2": 16.6, "lowest_plasma_frequency_eV": 4.29, "highest_plasma_frequency_eV": 4.71, "resistivity_times_mean_free_path_along_best_axis_1e-16_ohm_m2": 16.0, "resistivity_times_mean_free_path_along_worst_axis_1e-16_ohm_m2": 17.5}, "ground_state": {"method": "r²SCAN", "program": "dft", "energy_above_hull_meV_per_atom": 26, "magnetic_order": "none"}, "notes_on_the_results": {"notes": ["The plasma frequency is 4.71 eV along a, 4.62 along b and 4.29 along c, with a root mean square of 4.54. On their own k-mesh, these sums have 0.44 states per eV and atom at the Fermi level.", "The resistivity times λ is 16.0 × 10⁻¹⁶ Ω m² along a, 16.5 along c and 17.5 along b, with a harmonic mean of 16.6."]}, "run_times": {"this_property": ["r²SCAN single point with band energies, 2 runs (5 atoms, 432 k-points): 17 s (bands at 110 k-points) and 28 s (bands at 298 k-points) on 4 vCPUs (Intel Xeon).", "r²SCAN single point with band energies (5 atoms, 432 k-points, bands at 320 k-points): 10 s on 16 vCPUs (Intel Xeon).", "BoltzTraP2, band interpolation and Boltzmann transport, 2 runs (5 atoms, 4 bands): 6 s (110 irreducible k-points) and 6 s (298 irreducible k-points) on 4 vCPUs (AMD EPYC).", "Together these used 6.5 vCPU-minutes."]}}